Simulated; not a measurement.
{"formula": "Y6AuZn5", "space_group": "Cmmm", "property": "Mössbauer parameters", "of": {"nucleus": "197Au"}, "method": {"name": "r²SCAN", "program": "dft", "known_error": "Those of linear gold(I) were 11 to 38% too small, and those of square-planar gold(III) up to 1.9 mm/s off, most of all where the measured one is near zero."}, "notes": ["Spin–orbit coupling is left out, which can move the gradients at and beside Au. In our tests it moved some heavy elements' by next to nothing, and Bi's in Bi₂Se₃ by over half.", "The line was fitted to shifts from −1.47 to +2.45 mm/s, so one outside that range may be further off."], "structure": {"cell": {"a": 5.052, "b": 15.144, "c": 7.119}, "sites": [["Y", "4k", 0, 0, 0.2494], ["Y", "8n", 0, 0.3337, 0.2507], ["Au", "2b", 0.5, 0, 0], ["Zn", "2c", 0.5, 0, 0.5], ["Zn", "4i", 0, 0.1723, 0], ["Zn", "4j", 0, 0.1679, 0.5]], "relaxed_in": "r²SCAN", "starting_structure": "a calculated one from the Alexandria database"}, "values": {"sites": {"Au": {"isomer_shift_mm_per_s": null, "quadrupole_splitting_mm_per_s": 0.35, "Vzz_1e21_V_per_m2": 3.22, "asymmetry": 0.37, "Vzz_axis": "along b"}}}, "ground_state": {"method": "r²SCAN", "program": "dft", "energy_above_hull_meV_per_atom": 6, "magnetic_order": "none"}, "notes_on_the_results": {"notes": ["The parameters are for atoms at rest. Velocities are for the γ ray of 77.3 keV. The splitting has the sign of eQVzz, for the ground level's tabulated quadrupole moment Q of +547 mb (Stone, IAEA, INDC(NDS)-0833, 2021).", "At Au the isomer shift comes out as +5.83 mm/s.", "At Au, a coarser mesh of k-points changes the quadrupole splitting by 0.04 mm/s.", "By Löwdin's projections in the DFT code, Au's d orbitals hold 9.57 electrons, and dxy + dx²−y² − (dxz + dyz)/2 − dz² is −0.01, with z along the axis of Vzz. These counts move charge from anions to cations, so they compare only between sites with like neighbours, and to about 0.03 electron. A positive imbalance makes Vzz more positive, but uneven p orbitals, which aren't counted, often outweigh it.", "The isomer shift is against a source in Pt, from the density at the nucleus by a straight line that is fitted to the measured shifts of 12 sites. It misses those by nearly a fifth of their range, so the shift isn't given as a value."]}, "run_times": {"this_property": ["r²SCAN single point with electric field gradients (12 atoms, 648 k-points): 1.8 min on 4 vCPUs (Intel Xeon).", "r²SCAN single point with electric field gradients on a coarser k-mesh as a check (12 atoms, 320 k-points): 73 s on 4 vCPUs (Intel Xeon).", "r²SCAN single point (12 atoms, 320 k-points): 17 s on 16 vCPUs (AMD EPYC).", "Together these used 16 vCPU-minutes."]}}